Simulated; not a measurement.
{"property": "migration barrier, by several methods", "host": "ZnS", "host_structure": "zinc-blende", "defect": "interstitial Co", "charge": 2, "unpaired_electrons": 3, "definition": "The highest point of the lowest path that was found on which the guest can travel without end in at least one direction, counted from the defect's lowest form (a form is a relaxed local minimum), at a fixed charge and spin. As for diffusion in equilibrium, the path needn't pass through that form, though a guest that starts there has to get out of it first. The guest may take a host atom's site while that atom stays beside it (within 3.3 Å for the lowest form, unless the path has a lower one, and about 4.7 Å on the way, or 0.3 Å more in the larger cell). It leaves out the energy to form the defect, and any trapping at others. That path is r²SCAN's, for travel in all three dimensions. A rough first look in r²SCAN tried the charges +3, +2, +1 and 0, and set aside +3, for which it had no lowest form that held its carriers. This one was taken as the lowest of the rest over part of the gap. It needn't be the stable one at a given Fermi level.", "in_every_method": "The structures are r²SCAN's, in fixed supercells on the host's r²SCAN lattice, and the other methods' values are at those. A method shares the doubts of those that it builds on. There is no zero-point, thermal or spin–orbit term, and the two functionals have no added dispersion term. The number of unpaired electrons is held. A charged cell has a uniform background, and no correction, which would nearly cancel in a barrier.", "check_against_measurements": "Only the two functionals were set against measurements of anything like this defect. The search can miss a lower form or path, which no later method would mend, and a measured barrier can include trapping or be along a harder direction.", "methods": [{"method": "r²SCAN", "program": "dft", "how": "Plane-wave PAW DFT, on the host's r²SCAN lattice, with the supercell fixed and all atoms free. Forms were relaxed from many starts and joined by climbing-image elastic bands, in r²SCAN at 420 eV, in 64 sites with 2×2×2 k-points. The search then went on from its low forms and hops in 216 sites with one mean-value k-point. In all it took 127 relaxations and 69 bands in r²SCAN. r²SCAN's barrier is from single points on the deciding structures, at 520 eV with 2×2×2 k-points. Those runs were made earlier, and aren't among the times below.", "known_error": "It missed 10 loosely measured barriers of interstitials, most in nitrides, by 0.43 eV on average (at worst 1.15 too low).", "barrier_eV": 0.67}, {"method": "HSE06", "program": "dft", "how": "r²SCAN's value, plus the change from r²SCAN to HSE06 in self-consistent single points, in 64 sites at 520 eV with 2×2×2 k-points.", "known_error": "With its own structures it did about as well as r²SCAN on those.", "barrier_eV": 0.72}, {"method": "RPA+ on r²SCAN's orbitals", "program": "dft", "how": "r²SCAN's value, plus the change from r²SCAN to exact exchange with random-phase correlation and a local short-range correction, evaluated once on r²SCAN's orbitals. That is for the whole cell of 64 sites at 500 eV, without the cores' correlation, at the one k-point (½, ½, 0).", "known_error": "It wasn't checked on this sort of defect, and was no nearer than r²SCAN to other guests' measured barriers. Another k-point moved its change by up to 0.24 eV in a test with a small gap, and by 0.03 or less in four others.", "barrier_eV": 0.74, "each_run_with_its_scf": ["25.0 minutes on 32 vCPUs, with 24 GiB", "22.7 minutes on 32 vCPUs, with 24 GiB"]}, {"method": "RPA+ on HSE06's orbitals", "program": "dft", "how": "HSE06's value, plus the change from HSE06 to exact exchange with random-phase correlation and a local short-range correction, evaluated once on HSE06's orbitals. That is for the whole cell of 64 sites at 500 eV, without the cores' correlation, at the one k-point (½, ½, 0).", "known_error": "It wasn't checked on this sort of defect, and was no nearer than r²SCAN to other guests' measured barriers. Other k-points moved its change by up to 0.05 eV in five hops in Si and Ge.", "barrier_eV": 0.73, "each_run_with_its_scf": ["28.6 minutes on 32 vCPUs, with 33 GiB", "30.9 minutes on 32 vCPUs, with 33 GiB"]}, {"method": "CCSD(T) embedded in RPA+", "program": "dft", "how": "The value in RPA+ on HSE06's orbitals, plus the change when coupled cluster with singles, doubles and perturbative triples replaces it for a region around the defect, in the same cell and at the same k-point. It keeps about 8 to 11 virtual natural orbitals for each occupied one, with an MP2 correction for more. The rest of the crystal stays in RPA+.", "known_error": "It wasn't checked on this sort of defect, and was no nearer than r²SCAN to other guests' measured barriers. A larger region or more virtual orbitals moved it by up to 0.03 eV in five simple closed-shell hops.", "why_null": "It wasn't run, since a region of whole shells, with all the nearest neighbours of the atoms that change, would have over about 33 occupied orbitals, the limit that was set for these machines' memory.", "barrier_eV": null}], "structures": {"about": "r²SCAN's places in the smaller cell, in Å, of the atoms near the change, at the minimum and then at the saddle, where like atoms are paired by nearness. The saddle needn't lie beside the minimum, so the arrows needn't show a single hop, and an atom's periodic image may be nearer to the guest than the place that is shown.", "unit_cell_ang": [[5.389, 0.0, 0.0], [0.0, 5.389, 0.0], [0.0, 0.0, 5.389]], "supercell_ang": [[0.0, -10.778, 0.0], [-10.778, 0.0, 0.0], [0.0, 0.0, -10.778]], "atoms": ["Co 0.00 0.00 0.00 → -0.90 -0.90 0.90", "S -1.33 1.33 1.33 → -1.35 1.30 1.34", "S 1.34 -1.33 1.33 → 1.30 -1.34 1.35", "S -1.33 -1.33 -1.34 → -1.35 -1.34 -1.30", "S 1.33 1.34 -1.33 → 1.35 1.36 -1.35", "Zn 0.01 0.00 2.86 → 0.10 0.11 3.00", "Zn 0.01 -2.85 0.00 → 0.10 -2.99 -0.10", "Zn -2.86 0.00 -0.01 → -3.00 0.11 -0.10", "Zn 0.00 0.01 -2.86 → 0.03 0.03 -2.71", "Zn 0.00 2.86 0.00 → 0.03 2.71 -0.03", "Zn 2.86 0.01 0.00 → 2.71 0.03 -0.03", "Zn -2.71 -2.70 2.71 → -2.70 -2.70 2.71", "S -1.36 -4.05 1.36 → -1.34 -4.04 1.34", "S -1.36 -1.36 4.06 → -1.34 -1.34 4.05", "S -4.06 -1.36 1.37 → -4.05 -1.34 1.34"]}, "run_times": ["r²SCAN single point, in the DFT code, 2 runs (65 atoms): 41 to 51 s each on 16 vCPUs (AMD EPYC).", "HSE06 single point, in the DFT code, 2 runs (65 atoms): 236 to 470 s each on 16 vCPUs (AMD EPYC).", "RPA+ single point on r²SCAN's orbitals, in the DFT code, 2 runs (65 atoms): 1,366 to 1,503 s each on 32 vCPUs (AMD EPYC).", "RPA+ single point on HSE06's orbitals, in the DFT code, 2 runs (65 atoms): 1,718 to 1,852 s each on 32 vCPUs (AMD EPYC)."]}